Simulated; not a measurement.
{"series": "C in place of O, in a stack of monoclinic HfO₂(010) between TiN(001) electrodes with 3.7 more O per nm², by its depth", "what_changes": "its depth", "about": "These values are gathered from the members' own records, and the series may have further members that aren't given here. A pair of members is compared in the methods that have both. The methods disagree on it if two put it in opposite orders, each by more than any stated margin, and it's otherwise too close to tell if one is within that margin. Signs are counted likewise. A percentage is null where the mean size is within the margin. Agreement between methods doesn't show that they're right.", "quantities": [{"quantity": "the formation energy at the electrode's Fermi level, with atoms from their elements, in eV", "methods_and_checks": ["Plane-wave PAW DFT, with waves that fade out about a cutoff of 510 eV and end at 561, a shifted 2×2×1 k-mesh and 0.2 eV of Gaussian smearing, extrapolated to none. The meta-GGA r²SCAN relaxed all the atoms, and so did the screened hybrid HSE06 for a defect that was put over 3.5 Å into the oxide. The other values, with the meta-GGA LAK's and the GGA PBEsol's, are single points on r²SCAN's structures. Each functional's last run had a search for lower electronic states, and a free spin unless a note says otherwise. A hybrid gives the oxide the widest gap of these, and is the least suited to the metal. Against 10 measured barriers for electrons, in stacks with stoichiometric interfaces, HSE06 was 1.34 eV off on average (42% of their size), mostly too low. That failed our check, as it did no better between like cases than predicting no change. Against 8 measured barriers for electrons, in stacks with oxidised interfaces, HSE06 was 0.80 eV off on average (25% of their size), mostly too low. That failed our check, as it did no better between like cases than predicting no change. A defect's shift of the barrier had the measured sign in 9 of 9 cases in HSE06, as a median over sites, though 7 of those medians were under 0.1 eV. No formation energy or size of a shift was checked. The cell is neutral, so any charge on the defect comes from the electrodes, whose Fermi level sets it. Every value is for this cell's 9.4 × 10¹³ defects per cm², with no correction to a lone defect. Inside the oxide that density favours smaller charges, lowers a positive defect's levels and raises a negative one's. No value has vibrations or temperature. "], "members": [{"member": "2.2 Å from the electrode's outer plane at interface 1, where O126 had two Hf and one Ti", "HSE06": 6.45, "LAK": 6.8, "r²SCAN": 6.77, "PBEsol": 6.87}, {"member": "9.9 Å from the electrode's outer plane at interface 1, in the monoclinic HfO₂, where O198 had three Hf", "note": "Its charge state is −1 in HSE06, LAK and r²SCAN. In HSE06 charge −2 is only 0.03 eV higher, and may well be the lower for a lone defect.", "HSE06": 8.86, "LAK": 9.1, "r²SCAN": 9.0}], "agreement": {"margin": 0.05, "all methods": {"on_each_member's_sign": {"agree": 2, "disagree": 0}, "on_each_pair's_order": {"agree": 1, "disagree": 0}}, "LAK against HSE06": {"on_each_member's_sign": {"agree": 2, "disagree": 0}, "on_each_pair's_order": {"agree": 1, "disagree": 0}, "mean_difference": 0.295, "mean_absolute_difference_as_percent_of_the_mean_size": 3.9, "mean_absolute_difference_in_changes_between_members_as_percent_of_their_mean_size": 4.6}, "r²SCAN against HSE06": {"on_each_member's_sign": {"agree": 2, "disagree": 0}, "on_each_pair's_order": {"agree": 1, "disagree": 0}, "mean_difference": 0.23, "mean_absolute_difference_as_percent_of_the_mean_size": 3.0, "mean_absolute_difference_in_changes_between_members_as_percent_of_their_mean_size": 7.5}}}]}